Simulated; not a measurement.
{"formula": "Y2AgGa3", "space_group": "Fmmm", "property": "relaxed structure and formation energy", "method": {"name": "r²SCAN", "program": "dft", "known_error": "On alloys and other crystals with few anions or none in our tests, it missed measured formation enthalpies by 0.05 eV per atom and volumes by 1.5% on average. Its competing phases and elements may have used any of our builds. Put on one zero, their energies agreed within 0.13 meV per atom in nine of ten, but about one magnetic run in fifty ended in another state."}, "notes": ["A learned potential took the relaxation's first steps, and DFT finished it. No distortion of lower symmetry was looked for, except any that an order of spins or orbitals brings, so the crystal may be unstable against one.", "The hull is built from a list of measured and predicted phases of these elements, in the same method. Most of those were relaxed by a learned potential and then loosely by DFT, which in a few left the potential's cell as it was.", "In our tests the cohesive energies of 22 transition metals missed by 0.4 eV per atom on average, and a compound carries its elements' errors in proportion.", "The states at the Fermi level are averaged over about 0.1 eV.", "A label such as Y1 counts that element's sites, in the structure's order.", "The formation energy is relative to hcp Y (ferromagnetic in r²SCAN, unlike the real metal; the moments lower that metal by about 40 meV per Y atom), fcc Ag and α-Ga."], "structure": {"cell": {"a": 7.438, "b": 8.808, "c": 15.277}, "sites": [["Y", "8f", 0.25, 0.25, 0.25], ["Y", "8g", 0.2448, 0, 0], ["Ag", "8i", 0, 0, 0.1678], ["Ga", "8i", 0, 0, 0.3362], ["Ga", "16m", 0, 0.2459, 0.4176]], "relaxed_in": "r²SCAN", "before_relaxation": {"source": "a calculated one from the Alexandria database", "space_group": "Fmmm", "cell": {"a": 7.323, "b": 8.931, "c": 15.509}, "sites": [["Y", "8f", 0.25, 0.25, 0.25], ["Y", "8g", 0.2451, 0, 0], ["Ag", "8i", 0, 0, 0.168], ["Ga", "8i", 0, 0, 0.3361], ["Ga", "16m", 0, 0.2469, 0.4176]]}}, "values": {"formation_energy_eV_per_atom": -0.655, "energy_above_hull_meV_per_atom": 18, "cohesive_energy_eV_per_atom": 3.93, "band_gap_eV": 0.0, "states_at_fermi_level_per_eV_per_atom": 0.48, "unenhanced_sommerfeld_coefficient_mJ_per_K2_per_mol_of_atoms": 1.12, "density_g_per_cm3": 6.57, "volume_Å3_per_atom": 20.85, "magnetic_order": "none", "dimensions_of_bonding": 3, "is_polar": false, "nearest_neighbours_Å": {"Ga–Ga": 2.5, "Ag–Ga": 2.57, "Y–Ag": 3.14, "Y–Ga": 3.14}, "neighbours": {"Y1": "4 Ag at 3.14 Å, 8 Ga (4 at 3.16 and 4 at 3.17 Å) and 2 Y at 3.72 Å", "Y2": "10 Ga (6 at 3.14 and 4 at 3.15 Å), 2 Ag at 3.14 Å and 1 Y at 3.64 Å", "Ag": "3 Ga (1 at 2.57 and 2 at 2.59 Å) and 6 Y at 3.14 Å", "Ga1": "2 Ga at 2.50 Å, 1 Ag at 2.57 Å and 6 Y (2 at 3.14 and 4 at 3.17 Å)", "Ga2": "2 Ga at 2.50 and 2.52 Å, 1 Ag at 2.59 Å and 6 Y (2 at 3.14, 2 at 3.15 and 2 at 3.16 Å)"}, "lowest_mixture_of_other_formulas": [{"formula": "YGa2", "space_group": "P6/mmm", "share_of_atoms": 0.5, "formation_energy_eV_per_atom": -0.773, "structure_is_from": "the Materials Project"}, {"formula": "YAgGa", "space_group": "Imm2", "share_of_atoms": 0.5, "formation_energy_eV_per_atom": -0.573, "structure_is_by_analogy": true}], "energy_above_that_mixture_meV_per_atom": 18}, "notes_on_the_results": {"notes": ["Another structure of this formula, one built by analogy with a form of Er₂CoGa₃, in space group P6_3/mmc, is level with the crystal, and has nearly the same volume.", "No lower state came from starting with parallel or opposed spins."]}, "run_times": {"relaxation_and_ground_state": ["The learned potential PET-MAD, first guess at the structure, which DFT may not use (12 atoms): 14 s on 4 vCPUs (Intel Xeon).", "r²SCAN single point, 7 runs (12 atoms): from 7 s (128 k-points, light settings) to 48 s (128 k-points, spin-polarised, light settings) on 4 vCPUs, summing to 2.5 min.", "r²SCAN single point, 5 runs: from 12 s (12 atoms, 400 k-points) to 30 s (24 atoms, 72 k-points, spin-polarised, light settings) on 16 vCPUs, summing to 84 s.", "r²SCAN relaxation (12 atoms, 189 k-points, 5 steps): 12 s on 16 vCPUs (AMD EPYC).", "r²SCAN single point with band energies (12 atoms, 189 k-points, bands at 193 k-points): 29 s on 16 vCPUs (Intel Xeon).", "Together these used 44 vCPU-minutes."]}}